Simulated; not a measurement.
{"material": "amorphous Si₉₄Ca₆ oxide", "family": "silicate glasses and oxynitrides", "design": {"base": "Si", "second": "Ca", "second_percent": 6, "third": null, "third_percent": 0, "fourth": null, "fourth_percent": 0, "nitrogen": 0}, "nominal_atomic_percent": {"Ca": 2.04, "O": 65.99, "Si": 31.97}, "method": "One cell of this glass, which learned potentials quenched from the melt and DFT then relaxed. One cell's values scatter about the glass's. Springs kept the hot anions from pairing. So fast a quench leaves more disorder than a real glass has, and the composition may really crystallise or unmix. VASP then calculated the cells in r²SCAN+rVV10 at one k-point, without spin. A cell counts as relaxed if no force is over 0.15 eV/Å. A learned potential proposes how the ions follow a strain or a field, and directions in which it slides are pinned. That can leave one cell's modulus a fifth too high. The moduli are Voigt's averages, an upper bound. Neighbours are counted within 1.32 times the cation's usual distance to its three nearest anions, and their means are over the cations. The mean bond length averages each kind of bond's median. The formation energy is from the elements' crystals and molecules, whose runs had their own cutoff and k-meshes, with no correction. The electrons' responses are plain r²SCAN's. The spectrum is of independent electrons on a finer mesh, with the empty bands raised by HSE06's shift. Tauc's line is fitted where α is 30,000 to 200,000 per cm, and no gap is given where it ends well below the cells' lowest transitions. The index is at 633 nm, from ε∞ in a finite field, with that spectrum's dispersion.", "check_against_measurements": {"summary": "Against measurements on dense films and bulk glasses of oxides and oxynitrides, this method's mean error, and its root-mean-square error in a change, were: density 1% low and 5% (45 cases); Young's modulus 18% low and 21% (29 cases); index 1% high and 3% (34 cases); dielectric constant κ 3% low and 37% (76 cases); Tauc gap 13% low and 23% (31 cases, and 1 with no value). Over amorphous materials of all sorts, they were 1% high and 2% for 50 bond lengths, and 1% high and 13% for 53 coordination numbers. No formation energy or thermal conductivity was compared.", "properties": {"density": {"bar": "met", "least_change_taken_as_resolved": "12%"}, "Young's modulus": {"bar": "missed, with an error in a change of 21% (23% among films), against a bar of 11% and 64% for predicting no change", "least_change_taken_as_resolved": "26%"}, "refractive index": {"bar": "missed, with an error in a change of 4.1% among films, against a bar of 3.5% and 19% for predicting no change", "least_change_taken_as_resolved": "7%"}, "dielectric constant κ": {"bar": "missed, with an error in a change of 37% (45% among films), against a bar of 15% and 90% for predicting no change", "least_change_taken_as_resolved": "57%"}, "Tauc gap": {"bar": "missed, with an error in a change of 23%, against a bar of 9% and 39% for predicting no change", "least_change_taken_as_resolved": "26%"}, "mean bond length": {"bar": "missed, with an error in a change of 2.7% among films, against a bar of 2% and 22% for predicting no change", "least_change_taken_as_resolved": "4%"}, "mean coordination number": {"bar": "missed, with an error in a change of 13% (15% among films), against a bar of 10% and 69% for predicting no change", "least_change_taken_as_resolved": "17%"}}}, "atoms_in_the_cell": {"Ca": 2, "O": 66, "Si": 32}, "density_g_per_cm3": 2.473, "youngs_modulus_gpa": 83.018, "mean_coordination": 4.118, "mean_bond_length_angstrom": 1.694, "formation_energy_ev_per_atom": -2.993, "bulk_modulus_gpa": 50.057, "shear_modulus_gpa": 33.924, "failures": [], "structure_from_the_learned_potential": {"cubic_cell_side_angstrom": 11.112, "positions_angstrom": {"Ca": [[8.37, 4.307, 5.926], [0.138, 1.339, 0.237]], "O": [[5.582, 5.25, 8.708], [9.787, 8.649, 3.567], [0.692, 5.796, 9.284], [5.011, 7.605, 4.297], [3.099, 9.501, 8.817], [5.722, 0.632, 4.658], [7.616, 0.941, 2.759], [6.973, 1.166, 9.784], [4.546, 4.202, 11.065], [7.036, 7.622, 3.12], [10.073, 5.69, 1.155], [3.241, 9.586, 1.144], [9.75, 1.434, 9.313], [2.639, 6.85, 5.133], [8.837, 10.485, 10.371], [5.919, 6.198, 6.129], [10.198, 2.048, 2.684], [7.521, 6.737, 8.001], [1.221, 5.207, 6.767], [9.835, 5.493, 7.506], [9.722, 7.982, 8.287], [5.389, 8.173, 1.046], [11.025, 1.347, 6.878], [5.274, 10.519, 10.896], [3.928, 8.929, 6.315], [9.073, 5.918, 9.901], [5.241, 2.276, 6.767], [4.01, 2.68, 4.457], [5.531, 10.391, 2.468], [3.172, 2.758, 1.95], [8.679, 2.706, 7.311], [10.091, 3.611, 4.859], [2.714, 1.994, 6.945], [2.824, 9.214, 4.057], [0.358, 7.648, 6.236], [8.801, 1.669, 0.555], [1.634, 0.559, 8.611], [5.468, 3.871, 2.322], [0.032, 3.383, 8.348], [0.544, 10.52, 3.675], [3.671, 3.591, 8.643], [5.193, 1.83, 0.523], [8.018, 3.49, 2.433], [1.842, 7.826, 10.652], [9.612, 9.423, 6.069], [7.581, 6.652, 0.758], [10.081, 10.336, 1.534], [9.706, 8.093, 0.126], [1.835, 10.97, 5.873], [1.254, 10.227, 10.671], [5.098, 7.75, 8.268], [2.883, 0.569, 3.435], [6.6, 3.05, 4.638], [0.872, 8.693, 1.844], [6.968, 5.396, 4.01], [1.564, 5.556, 0.679], [7.629, 10.027, 4.326], [4.481, 1.196, 9.05], [3.28, 5.938, 9.778], [1.356, 2.491, 4.036], [2.515, 7.265, 7.684], [7.87, 7.606, 5.336], [0.507, 9.531, 8.05], [0.416, 4.411, 2.751], [7.686, 9.254, 1.254], [0.159, 3.392, 0.29]], "Si": [[8.494, 0.953, 10.226], [4.863, 9.707, 1.138], [9.073, 9.521, 0.515], [9.117, 6.563, 0.252], [1.832, 9.032, 0.59], [1.825, 6.236, 10.366], [4.311, 4.744, 9.563], [2.831, 2.191, 3.462], [9.019, 6.558, 8.442], [5.36, 2.125, 5.159], [1.619, 10.128, 9.05], [6.628, 11.007, 3.522], [4.564, 3.172, 1.181], [6.513, 6.916, 4.584], [8.655, 2.023, 2.157], [8.698, 8.902, 4.795], [0.264, 4.691, 1.175], [5.973, 6.489, 7.714], [6.887, 7.859, 1.585], [6.736, 3.989, 3.29], [10.594, 8.682, 7.129], [3.647, 8.125, 4.923], [5.451, 0.906, 10.321], [1.675, 6.713, 6.412], [4.031, 2.237, 7.859], [10.053, 2.243, 7.868], [2.042, 10.606, 4.302], [0.204, 4.923, 8.003], [10.872, 9.498, 2.723], [1.471, 0.966, 7.015], [3.687, 8.373, 7.811], [11.013, 3.186, 3.676]]}}, "structure_relaxed_by_dft": {"cubic_cell_side_angstrom": 11.096, "positions_angstrom": {"Ca": [[8.363, 4.333, 5.908], [0.134, 1.322, 0.212]], "O": [[5.577, 5.24, 8.695], [9.778, 8.637, 3.571], [0.688, 5.787, 9.264], [5.021, 7.615, 4.3], [3.101, 9.506, 8.814], [5.709, 0.634, 4.655], [7.598, 0.935, 2.746], [6.954, 1.163, 9.779], [4.54, 4.197, 11.048], [7.042, 7.617, 3.118], [10.059, 5.662, 1.155], [3.228, 9.568, 1.15], [9.723, 1.434, 9.277], [2.653, 6.84, 5.129], [8.836, 10.465, 10.343], [5.916, 6.185, 6.118], [10.189, 2.027, 2.695], [7.515, 6.73, 7.991], [1.234, 5.194, 6.751], [9.828, 5.485, 7.483], [9.718, 7.965, 8.28], [5.373, 8.144, 1.048], [10.993, 1.344, 6.85], [5.261, 10.488, 10.877], [3.922, 8.933, 6.309], [9.059, 5.894, 9.883], [5.237, 2.279, 6.766], [4.011, 2.691, 4.46], [5.519, 10.368, 2.469], [3.154, 2.772, 1.954], [8.647, 2.725, 7.288], [10.079, 3.613, 4.863], [2.703, 1.997, 6.928], [2.815, 9.203, 4.047], [0.361, 7.64, 6.23], [8.8, 1.656, 0.551], [1.616, 0.578, 8.603], [5.47, 3.849, 2.318], [0.028, 3.373, 8.326], [0.546, 10.522, 3.658], [3.652, 3.592, 8.629], [5.159, 1.814, 0.526], [8.024, 3.482, 2.425], [1.814, 7.822, 10.624], [9.602, 9.427, 6.071], [7.57, 6.628, 0.762], [10.063, 10.323, 1.53], [9.695, 8.07, 0.125], [1.828, 10.948, 5.869], [1.249, 10.224, 10.667], [5.096, 7.743, 8.261], [2.89, 0.578, 3.432], [6.605, 3.045, 4.631], [0.861, 8.67, 1.846], [6.963, 5.391, 3.997], [1.563, 5.543, 0.678], [7.617, 10.013, 4.328], [4.458, 1.191, 9.039], [3.277, 5.94, 9.765], [1.356, 2.483, 4.057], [2.512, 7.268, 7.678], [7.876, 7.588, 5.336], [0.507, 9.529, 8.048], [0.424, 4.382, 2.746], [7.67, 9.236, 1.24], [0.163, 3.372, 0.283]], "Si": [[8.48, 0.949, 10.201], [4.851, 9.682, 1.14], [9.061, 9.502, 0.508], [9.105, 6.538, 0.252], [1.821, 9.016, 0.594], [1.817, 6.23, 10.349], [4.301, 4.74, 9.549], [2.83, 2.201, 3.469], [9.012, 6.543, 8.428], [5.361, 2.128, 5.159], [1.618, 10.129, 9.045], [6.613, 10.987, 3.519], [4.551, 3.167, 1.181], [6.514, 6.91, 4.58], [8.65, 2.008, 2.153], [8.691, 8.895, 4.798], [0.268, 4.671, 1.172], [5.967, 6.478, 7.704], [6.875, 7.839, 1.582], [6.739, 3.982, 3.281], [10.585, 8.678, 7.124], [3.649, 8.125, 4.914], [5.431, 0.893, 10.306], [1.682, 6.706, 6.403], [4.018, 2.236, 7.849], [10.023, 2.244, 7.838], [2.042, 10.598, 4.294], [0.21, 4.91, 7.98], [10.855, 9.489, 2.722], [1.457, 0.972, 6.998], [3.686, 8.376, 7.807], [10.998, 3.169, 3.682]]}}, "run_times": ["melt and quench on the learned potential PET-MAD-S 1.6 (with VASP's single points, to correct its pressure), 6 runs (100 atoms): 4,207 to 7,826 s each on 4 vCPUs (AMD EPYC).", "r²SCAN+rVV10 relaxation in VASP, 6 runs (100 atoms): 208 to 312 s each on 16 vCPUs (AMD EPYC, Intel Xeon).", "r²SCAN response to a field in VASP, 4 runs (100 atoms): 765 to 1,646 s each on 16 vCPUs (AMD EPYC, Intel Xeon).", "r²SCAN+rVV10 force constants in VASP, 4 runs (100 atoms): 457 to 824 s each on 16 vCPUs (AMD EPYC, Intel Xeon).", "r²SCAN+rVV10 elastic constants in VASP, 6 runs (100 atoms): 604 to 782 s each on 16 vCPUs (AMD EPYC, Intel Xeon).", "HSE06 levels in VASP, 4 runs (100 atoms): 126 to 223 s each on 16 vCPUs (AMD EPYC).", "r²SCAN optical spectrum in VASP, 4 runs (100 atoms): 366 to 853 s each on 16 vCPUs (AMD EPYC, Intel Xeon).", "r²SCAN response to a field in VASP (again, by damped steps, as the Born charges had missed their sum rule), 2 runs (100 atoms): 2,355 to 2,862 s each on 16 vCPUs (AMD EPYC)."]}